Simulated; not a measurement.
{"formula": "Sr2GaSiP", "space_group": "P2_1/m", "property": "point defect", "of": {"defect": "Sr vacancy", "site": ["Sr", "2e", 0.1842, 0.25, 0.4029]}, "method": {"name": "HSE06 supercell at one k-point, with the atoms held where r²SCAN+rVV10 left them after a search in PBEsol, and corrected for its size", "program": "VASP 6.6.1, with our DFT code for the band gap and the permittivities, and pydefect 0.10.1 for the correction"}, "notes": ["Charges from +2 to −2 were calculated, in a supercell of 50 atoms whose images lie 10.9 Å apart. There, at one mean-value k-point, away from Γ, VASP relaxed 26 defect structures with PBEsol, and then, with r²SCAN+rVV10, the best at each charge that the defect held. A relaxation stops, often at its first step in the second functional, once it is predicted to gain under 4 meV more in the first or 8 meV in the second, and that gain is counted. One that runs out of steps may have up to 50 meV left. The size correction (after Kumagai and Oba) uses a static permittivity of 17 to 26 by axis. Of two sites it is on the one that is lowest at a charge of −2, by 0.17 eV in PBEsol. Its other charges were started only there, and on another site its levels may differ.", "Only the nearest neighbours are listed, so longer bonds may be left out."], "caution": "Some of these results are doubtful; see the notes after them.", "structure": {"cell": {"a": 7.446, "b": 4.199, "c": 9.317, "beta": 107.5}, "sites": [["Sr", "2e", 0.1842, 0.25, 0.4029], ["Sr", "2e", 0.231, 0.25, 0.964], ["Ga", "2e", 0.5024, 0.25, 0.7344], ["Si", "2e", 0.68, 0.25, 0.3004], ["P", "2e", 0.823, 0.25, 0.8232]], "relaxed_in": "r²SCAN+rVV10", "starting_structure": "a calculated one from the Alexandria database"}, "values": {"host_band_gap_eV": 0.44, "stable_charges": [0, -2], "further_charges_may_be_stable": true, "transition_levels": [{"charges": "0/-2", "above_valence_band_eV": 0.39, "below_conduction_band_eV": 0.05}]}, "ground_state": {"method": "r²SCAN+rVV10", "program": "our DFT code", "energy_above_hull_meV_per_atom": 102, "magnetic_order": "none"}, "notes_on_the_results": {"notes": ["VASP then ran HSE06 on five of the defect's structures and on the perfect cell, with the atoms held. Those are the states that were stable in r²SCAN or might become so, and the hybrid hasn't tested any other charge. The valence-band top is the perfect cell's highest level, moved by r²SCAN's step from its k-point to the true top, and the gap of 0.4 eV is HSE06's by our DFT code.", "As the Fermi level rises through the gap, the defect's charge goes from 0 to −2. (0/−2) lies 0.39 eV above the valence-band top and 0.05 eV below the conduction-band bottom. It takes more than one electron at once (negative U), and there the charge −1 lies 0.32 eV higher. No positive state was found to be stable in the gap (though +2 misses by under 0.01 eV).", "Counting from the valence-band top, the study from r²SCAN+rVV10's energies, in the same gap, has (0/−2) at 0.34 eV.", "At a charge of −2, its 2 nearest P (at first 2.96 Å away) move by under 0.05 Å on average, its nearest Ga (at first 3.28 Å away) moves about 0.1 Å inwards, and its 3 nearest Si (at first 3.38 to 3.59 Å away) move about 0.15 Å outwards. At a charge of 0, one P atom nearby moves 1.1 Å towards the site, and then has 1 P at 2.21 Å and 1 Ga at 2.34 Å, while one other P atom moves 1.1 Å towards the site.", "At a charge of 0 or above, the vacancy's holes can bond the anions around it in many ways. So further starting structures brought those anions together, or moved one towards the empty site. The most promising new structures, if any, were also relaxed in r²SCAN+rVV10, and count where it finds them clearly lower. A still lower one isn't ruled out. That near the conduction-band bottom, and at so high a charge, (0/−2) may not lie in the gap at all, given the error of the correction for the cell's size.", "The study in r²SCAN has these doubts, which the hybrid hasn't tested. With the Fermi level at the valence-band top, Ga on Sr's site and a distant vacancy of Ga together cost 0.8 eV less, so there this vacancy may turn into such a pair.", "The remaining notes are on the crystal's structure and ground state.", "In r²SCAN+rVV10, a gap as narrow as this crystal's is often half the real one, or less."], "on_the_method": {"known_error": "This sort of defect wasn't checked systematically, but donors' levels deeper than 0.1 eV were 0.3 eV from measured ones on average, and anion vacancies' 0.5 eV."}}, "run_times": {"this_property": ["Our DFT code, r²SCAN single point, 2 runs (10 atoms): 6 s (36 k-points) and 14 s (144 k-points) on 4 vCPUs (AMD EPYC).", "Our DFT code, r²SCAN single point with band energies (10 atoms, 90 k-points, bands at 157 k-points): 9 s on 16 vCPUs (AMD EPYC).", "Our DFT code, r²SCAN single point with band energies, 2 runs (10 atoms): 15 s (90 k-points, bands at 35 k-points) and 36 s (72 k-points, bands at 4 k-points) on 4 vCPUs.", "Our DFT code, HSE06 single point with band energies, 4 runs (10 atoms, 70 k-points): from 1.9 min (bands at 4 k-points) to 9.0 min (bands at 8 k-points) on 16 vCPUs, summing to 18 min.", "Our DFT code, r²SCAN DFPT Γ-point phonons, permittivity and Born charges with their ground state (10 atoms, 144 k-points, further k-points of its own for the field's response): 3.4 min on 16 vCPUs (AMD EPYC).", "pydefect, finite-size charge corrections, 31 runs: 2 to 4 s each on 4 vCPUs, summing to 72 s.", "Its runs, timed or not, include those on the perfect crystal, and the semilocal search for the defect's structures."]}}